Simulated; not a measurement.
{"step": "CCHCHCHC(C)CHC* → CCHC(C)CHCHCC* + H*", "covered_by": "O*, 4 in the cell, or 3.9 a nm²", "face": "Ru(0001)", "about": "Part of a network of reactions for the thermal atomic layer deposition of Ru on itself. The slab was cut from the crystal at rev-vdW-DF2's lattice (a = 2.711, c = 4.276 Å), and is 6.4 Å thick, with its lowest 50% of atoms held. In rev-vdW-DF2's tests of this slab with Cl, CO and an adatom, a finer k-mesh than the energies' moved an energy of adsorption by up to 0.01 eV (0.5%), a wider cell (where the site was the same) by 0.01 eV (0.6%), and more held layers by 0.07 eV (3.3%), where the percentages are of those energies' mean size.", "method": "Plane-wave PAW DFT in our DFT code. rev-vdW-DF2 made the structures and vibrations, from starts that learned potentials proposed, and r²SCAN+rVV10, optB88-vdW and RPBE are single points on those structures. optB88-vdW is close kin to rev-vdW-DF2, so their agreement shows little. RPBE has no dispersion, so it binds large fragments too weakly, to the slab and to each other. A star marks what is adsorbed. Energies are electronic, with no zero-point energy unless they say so. PET-MAD ran with D3 dispersion. The slab is Ru64, with its lowest 32 atoms held, in a cell of 1.02 nm² by 25 Å, with a dipole correction. Its k-mesh is 2×2 shifted for structures and 3×3 shifted for energies, which are extrapolated from a Gaussian smearing of 0.2 eV. Each energy had a search for lower electronic states. rev-vdW-DF2's also tested for a magnet, and the other methods have spin only where it found one. In a bond or a structure the slab's atoms are marked (s) and the layer's (l), and z is from the slab's highest atom under the layer alone. Atoms count as bonded within 1.22 times the sum of their covalent radii plus 0.1 Å, and hollows of different stacking aren't told apart. Wavenumbers are with the slab held still, so by the reduced mass the stretch of a bond to one of its atoms is too low, by up to about half where that atom is much the lighter. The layer is held still too, so the stretch of a heavy atom's bond to one of its light atoms can be several times too low. The layer's copies are spectators, and whatever the equation names is added to them. Every structure has that same count, which stay whole on the slab but are arranged anew, and its energy is taken against the layer alone, as its own search arranged it, which needn't be the lowest way. What is added can squeeze the spectators into the rest of a small cell, which can cost more than on a wide face at this coverage. Only a metal atom that is added, bare or in a complex, may bond to spectators, and not if one of its ligands is their like. Any other bond to one counts as another species, and so as another step. Whether such a layer would form, or last at a process's temperature, isn't tested here. Each reactant and product is at its lowest found, in a cell of its own with the whole layer.", "the_layer_alone_in_rev-vdW-DF2": {"copies_by_their_bonds": {"O to 3 Ru": 4}}, "search": "The learned potential PET-MAD began 18 scans and 40 guesses with the bonds half made, tried tops in 64 further arrangements of the spectators, and refined the lowest. DFT tried 3 of its lowest paths, and a lower one may exist. Moves between sites, of the spectators too, are taken to be faster than the step.", "known_errors": ["Against 15 barriers of small molecules on Ru, Rh, Ir and NiAl, derived from measurements (three are those of functionals that match molecular beams, one of them RPBE), the mean absolute error was 0.41 eV (46% of the mean size) in rev-vdW-DF2, 0.50 (55%) in r²SCAN+rVV10, 0.35 (39%) in optB88-vdW and 0.16 (18%) in RPBE. On average rev-vdW-DF2 put the 7 from the gas 0.56 eV (77%) too low, the 5 splittings on the surface 0.29 eV (31%) too low and the 3 recombinations 0.28 eV (22%) too high. In rev-vdW-DF2, 29 differences between them of over 0.2 eV (0.87 on average) were 58% off, and 86% had the right sign. So rev-vdW-DF2 missed our pass mark (0.2 eV and 25%, with differences under 50% off and 85% right in sign). RPBE met it. Trends between faces are barely tested. No measured case had a halogen, a precursor or a large ligand, or was on Mo or a silicide.", "That check is of clean faces. Among spectators only two values were checked, water's binding among O on Ru and CO's barrier to burning among O on Rh (with 0.44 of a layer, against the measured 0.5), and the mean absolute error was 0.18 eV (20% of the mean size) in rev-vdW-DF2, 0.33 (37%) in r²SCAN+rVV10, 0.18 (21%) in optB88-vdW and 0.27 (30%) in RPBE. These are too few for a pass.", "A lower arrangement may exist. A fragment that is no step's reactant has seldom had such a start.", "Of 161 random states and tops on covered faces, a search twice as long from another seed found one lower by over 0.1 eV for 29 (18%), by 1.12 eV at most, and only a higher one for 25. It found one for 1 of the 2 that had none.", "In 14 random cases with no spin in the narrower cells, VASP's r²SCAN+rVV10 gave the saddles' heights over their two ends within 0.008 eV of this program's on average (1.0% of their mean size), and 0.04 eV at worst."], "outcome": "The top is a saddle that was converged on DFT's forces, with a negative curvature along its mode. DFT relaxations from its two sides gave the structures before and after it. Those could stop at 0.05 eV/Å, so either may be a shelf and no true minimum.", "top_above_the_reactants_eV": {"covered": {"rev-vdW-DF2": 1.68, "r²SCAN+rVV10": 1.74, "optB88-vdW": 1.77, "RPBE": 1.78, "range": "0.10 eV, 6% of their mean size (0.09 eV without RPBE)"}, "clean": {"rev-vdW-DF2": 1.38, "r²SCAN+rVV10": 1.41, "optB88-vdW": 1.4, "RPBE": 1.35}}, "top_above_the_products_eV": {"covered": {"rev-vdW-DF2": 0.69, "r²SCAN+rVV10": 0.79, "optB88-vdW": 0.69, "RPBE": 0.74, "range": "0.10 eV, 14% of their mean size (0.10 eV without RPBE)"}, "clean": {"rev-vdW-DF2": 1.14, "r²SCAN+rVV10": 1.33, "optB88-vdW": 0.97, "RPBE": 0.76}}, "reaction_energy_eV": {"covered": {"rev-vdW-DF2": 0.99, "r²SCAN+rVV10": 0.95, "optB88-vdW": 1.08, "RPBE": 1.04, "range": "0.13 eV, 13% of their mean size (0.13 eV without RPBE)", "signs": "agree"}, "clean": {"rev-vdW-DF2": 0.24, "r²SCAN+rVV10": 0.09, "optB88-vdW": 0.43, "RPBE": 0.59}}, "rise_of_the_top_from_the_clean_face_eV": {"rev-vdW-DF2": 1.2, "r²SCAN+rVV10": 1.4, "optB88-vdW": 1.28, "RPBE": 1.44, "range": "0.24 eV, 18% of their mean size (0.20 eV without RPBE)", "signs": "agree"}, "rates": {"about": "By transition-state theory, at kT/h over the highest in free energy of the top and the two sides, with no tunnelling, diffusion or count of equivalent paths. Where two fragments meet, a constant is per site, and is to be multiplied by both coverages. The adsorbate's atoms vibrate harmonically on a rigid slab, with imaginary modes and those under 50 cm⁻¹ raised to that, which understates the entropy of what is loosely bound. They leave out the layer's own vibrations and the entropy of its arrangements.", "°C": [200, 300, 400], "forward": {"rev-vdW-DF2_zero_point_change_to_the_top_eV": -0.22, "rev-vdW-DF2_prefactor_over_the_top_at_300_°C_per_s": "1.5e+13", "log10_rate_constant_per_s": {"rev-vdW-DF2": [-2.5, 0.3, 2.3], "r²SCAN+rVV10": [-3.1, -0.2, 1.9], "optB88-vdW": [-3.5, -0.5, 1.6], "RPBE": [-3.6, -0.6, 1.5], "range": [1.1, 0.9, 0.8], "range_without_RPBE": [1.0, 0.8, 0.7]}}, "backward": {"rev-vdW-DF2_zero_point_change_to_the_top_eV": -0.05, "rev-vdW-DF2_prefactor_over_the_top_at_300_°C_per_s": "9.6e+12", "log10_rate_constant_per_s": {"rev-vdW-DF2": [6.1, 7.3, 8.2], "r²SCAN+rVV10": [5.0, 6.5, 7.5], "optB88-vdW": [6.1, 7.3, 8.2], "RPBE": [5.5, 6.9, 7.8], "range": [1.1, 0.8, 0.7], "range_without_RPBE": [1.1, 0.8, 0.7]}}}, "in_rev-vdW-DF2": {"apart": {"CCHCHCHC(C)CHC*": "C to 3 Ru (×3); C to 1 Ru (×3)", "CCHC(C)CHCHCC*": "C to 3 Ru (×3); C to 2 Ru; C to 1 Ru (×2)", "H*": "H to 3 Ru"}, "along_the_path": {"before": {"eV_against_the_top_on_the_structures_mesh": -1.67, "parting_C2–H3_Å": 1.1, "bonded": "C to 3 Ru (×3); C to 1 Ru (×3)"}, "top": {"eV_against_the_top_on_the_structures_mesh": 0.0, "parting_C2–H3_Å": 1.65, "bonded": "C to 3 Ru (×3); C to 1 Ru (×3); H to 1 Ru"}, "after": {"eV_against_the_top_on_the_structures_mesh": -0.49, "parting_C2–H3_Å": 2.59, "bonded": "C to 3 Ru (×3); C to 1 Ru (×3); H to 3 Ru"}}, "at_the_top": {"bonds_to_the_slab_Å": {"C1–Ru(s)": [2.01, 2.02, 2.16], "C2–Ru(s)": [2.12], "H3–Ru(s)": [1.74], "C8–Ru(s)": [2.38], "C9–Ru(s)": [1.98, 1.98, 2.09], "C10–Ru(s)": [2.39], "C12–Ru(s)": [2.0, 2.02, 2.09]}, "own_bonds_Å": {"C1–C2": 1.35, "C2–C4": 1.44, "C4–C6": 1.37, "C6–C8": 1.45, "C8–C9": 1.43, "C8–C10": 1.49, "C10–C12": 1.42}, "bader_charge_e": -1.38, "bader_charges_e": {"C1": -0.36, "C2": -0.2, "C4": 0.04, "C6": 0.02, "C8": -0.05, "C9": -0.46, "C10": -0.07, "C12": -0.45}, "work_function_eV": {"the_layer_alone": 5.46, "with_it": 4.84}, "wavenumbers_cm-1": "1029i 118 186 202 278 300 334 357 390 425 462 474 498 538 565 581 634 657 686 752 776 899 911 959 1097 1150 1169 1266 1340 1362 1449 1494 1525 3050 3057 3074", "to_the_nearest_spectators_Å": ["H3–O(l) 2.69", "C1–O(l) 2.75", "C6–O(l) 3.71"], "structure_Å": "C1 0.00 0.00 1.36; C2 -1.11 -0.37 2.04; H3 -1.50 -1.84 1.42; C4 -1.99 0.02 3.10; H5 -2.24 -0.73 3.86; C6 -2.63 1.23 3.13; H7 -3.36 1.39 3.93; C8 -2.46 2.30 2.17; C9 -1.39 2.39 1.22; C10 -3.23 3.57 2.17; H11 -3.99 3.78 2.93; C12 -2.69 4.55 1.30; Ru(s) 1.35 -0.81 0.09; Ru(s) 0.00 1.56 0.08; Ru(s) -1.46 -0.83 0.01; Ru(s) -2.80 1.52 -0.05; Ru(s) -1.34 3.91 -0.04; Ru(s) -4.12 3.82 -0.04; Ru(s) -2.72 6.19 0.13; O(l) -4.10 -2.50 1.19; O(l) 1.23 -2.45 1.26; O(l) -5.55 -0.09 1.27"}}, "run_times": ["a search for a fragment's layers with the learned potential PET-MAD (82 atoms): 707 s on 16 vCPUs (AMD EPYC).", "anneals by molecular dynamics, and relaxations with a learned potential, and not DFT (68 atoms): 100 s on one shared H100.", "relaxations with a learned potential, and not DFT (68 atoms): 1 s on one shared H100.", "rev-vdW-DF2 relaxation of a slab in our DFT code, 4 runs (68 atoms): 27 to 46 s each on 16 vCPUs (AMD EPYC).", "rev-vdW-DF2 single point on a slab in our DFT code, with a search for lower electronic states, 4 runs (68 to 80 atoms): 25 to 322 s each on 16 vCPUs (AMD EPYC, Intel Xeon).", "a search for a fragment's poses with the learned potential PET-MAD (76 atoms): 538 s on 16 vCPUs (AMD EPYC).", "a search for a step's saddles with the learned potential PET-MAD, 2 runs (76 to 80 atoms): 419 to 553 s each on 16 vCPUs (AMD EPYC, Intel Xeon).", "a search for a fragment's poses among spectators with the learned potential PET-MAD (80 atoms): 282 s on 16 vCPUs (AMD EPYC).", "rev-vdW-DF2 search for a saddle and its ends in our DFT code, with the learned potential PET-MAD choosing the steps (80 atoms): 636 s on 16 vCPUs (AMD EPYC).", "r²SCAN+rVV10 single point on a slab in our DFT code, with a search for lower electronic states, 2 runs (68 to 80 atoms): 237 to 429 s each on 16 vCPUs (Intel Xeon).", "optB88-vdW single point on a slab in our DFT code, with a search for lower electronic states, 2 runs (68 to 80 atoms): 49 to 125 s each on 16 vCPUs (AMD EPYC, Intel Xeon).", "RPBE single point on a slab in our DFT code, with a search for lower electronic states, 2 runs (68 to 80 atoms): 50 to 69 s each on 16 vCPUs (Intel Xeon).", "rev-vdW-DF2 force constants of an adsorbate by finite differences in our DFT code, 2 runs (80 atoms): 479 to 720 s each on 16 vCPUs (AMD EPYC)."]}